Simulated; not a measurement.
{"formula": "RbClO3", "space_group": "R3m", "property": "the electronic and static permittivities, Born charges and optical vibrations at Γ", "method": {"name": "the dielectric response, starting from the crystal as relaxed in LDA", "program": "our DFT code", "run_in": "LDA", "as_run": ["Our DFT code calculated the response to a field and the vibrations at Γ by perturbation theory in LDA, for the relaxed crystal."], "by_quantity": ["birefringence: LDA, of the electrons alone, at long wavelengths; in size", "refractive index: LDA, of the electrons alone, at long wavelengths"], "in_general": "Perturbation theory gives the electronic permittivity and, except in most magnets, the Born charges. Where it can't take the ground state's functional, another stands in. Harmonic vibrations give the ions' part. Against measurements, r²SCAN's electronic permittivity was typically 5% off (HSE06's 2%), at worst 31% high or 66% low, and the top frequency 3%. Across 120 crystals, r²SCAN's static permittivity was typically 4% off below 20, and 21% above. Our DFT code gives the electrons' response and force constants. A repeat uses VASP. Our own scripts take slopes where runs give only forces or Berry phases, impose symmetry and sum rules, find the modes, and apply Gonze and Lee's formulas."}, "notes": ["Our DFT code calculated the response to a field and the vibrations at Γ by perturbation theory in LDA, for the relaxed crystal."], "values": {"electronic_permittivity": 2.72, "static_permittivity": 5.5, "refractive_index": 1.651, "birefringence": 0.127, "lowest_optical_vibration_at_Γ_in_cm⁻¹": 94, "highest_vibration_at_Γ_without_the_longitudinal_shift_in_cm⁻¹": 936, "highest_vibration_at_Γ_with_the_longitudinal_shift_in_cm⁻¹": 1019}, "structure": {"cell": {"a": 5.877, "c": 7.77}, "sites": [["Rb", "3a", 0, 0, 0], ["Cl", "3a", 0, 0, 0.4676], ["O", "9b", 0.1354, 0.8646, 0.3933]], "relaxed_in": "LDA", "starting_structure": "a measured one from the Crystallography Open Database"}, "notes_on_the_results": {"notes": ["Electronic permittivity ε∞, with the ions held: 2.86 in the plane of a and b and 2.45 along c, with a mean of 2.72. Well below the gap and above the vibrations, the mean gives a refractive index of 1.651, and the birefringence is 0.127, with the lower index for a field along c.", "Born charges in e, as means over directions: Rb +1.28, Cl +2.43 (principal values +1.14, +3.07 and +3.07), O −1.24 (principal values −2.20, −0.85 and −0.66). For a shift and a field along c they are +1.19, +1.14 and −0.78.", "Static permittivity, with the ions free and the cell held: 5.69 in the plane of a and b and 5.05 along c, with a mean of 5.48. Of the 2.75 that the ions add to the mean, 1.34 comes from the vibration at 116 cm⁻¹ (kinetic energy 49% Rb, 28% O and 23% Cl), 0.82 from that at 94 cm⁻¹ (49% Rb, 29% O and 21% Cl) and 0.35 from that at 936 cm⁻¹ (62% O and 38% Cl). The polar vibrations' mean frequency, weighted by what each adds and taken over inverse squares, is 118 cm⁻¹.", "Optical vibrations at Γ, without the longitudinal shift, in cm⁻¹: 94*, 116* (×2), 144, 165* (×2), 469* (×2), 597*, 933*, 936* (×2). Those marked * are infrared-active. The lowest one's kinetic energy is 49% Rb, 29% O and 21% Cl, and the highest one's 62% O and 38% Cl. With the field that a long polar wave brings, the highest frequency in any direction is 1019 cm⁻¹."]}, "run_times": {"this_calculation": ["Our DFT code, LDA DFPT Γ-point phonons, permittivity and Born charges with their ground state (5 atoms, 112 k-points, 112-point k-mesh for the density and further k-points of its own for the field's response): 10 s on 4 vCPUs (AMD EPYC)."]}}